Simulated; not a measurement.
{"material": "Ni₅Al₃ with Au on 2 of 15 Ni sites", "family": "alloyed compounds of solder joints and wire bonds", "design": {"compound": "Ni5Al3", "pad_additive": "Au", "pad_percent": 10, "solder_additive": "none", "solder_percent": 50}, "formula": "Ni13Au2Al9", "started_from": "a structure of the plain compound from a list of calculated crystals, which a learned potential may have relaxed", "space_group_of_that_start": "Cmmm", "method": "r²SCAN, at 0 K, with the cell and atoms relaxed and without spin–orbit coupling", "check_against_measurements": {"summary": "For plain compounds the change of volume passed its check against diffraction, where differences between two missed by 1.6 percentage points (root mean square, 106 crystals), or 2.1 for those of Fe and Co (19). So did an additive's effect on it in alloys without Fe or Co, missing by 0.8 in 10 series. The heat was compared with calorimetry on 52 crystals, and on 11 additions, whose effects it missed by 3.7 kJ for each mole of atoms, against a bar of 2.5, and the energy above rivals is unchecked.", "properties": {"change of volume": {"bar": "missed, with an error in an additive's effect of 1.01 percentage points in alloys with Fe or Co, the only ones that missed, against a bar of 1 and 1.7 for predicting no change", "least_change_taken_as_resolved": "2.2 percentage points"}, "heat of reaction": {"bar": "missed, with an error in a change of 11 kJ for each mole of atoms, against a bar of 8 and 27 for predicting no change", "least_change_taken_as_resolved": "11.1 kJ/mol of atoms"}}}, "warnings": "The compound is in the lowest of the ordered structures that were tried, which isn't always the one that is known, and it may form only when hot or under pressure. Most measured compounds of Cu, Ni, Fe and Co give out more heat than is calculated, so a positive heat needn't mean that one doesn't form. The rivals are the elements and a list of binary compounds, calculated in the same way, with no solid solutions or ternary compounds. Phonons aren't tested.", "volume_change_on_forming_from_the_solid_elements_percent": -8.64, "heat_of_formation_kJ_per_mole_of_atoms": -49.52, "energy_above_its_rivals_kJ_per_mole_of_atoms": 2.76, "rivals_lowest_mixture_by_shares_of_the_atoms": {"Au": 0.083, "Ni5Al3": 0.667, "NiAl": 0.25}, "largest_move_of_an_atom_on_relaxing_angstrom": 0.12, "largest_strain_of_the_cells_shape_percent": 2.8, "passes_the_test_of_stability": true, "test_of_stability": "On relaxing, no atom moves by over 0.6 Å and the cell's shape strains by at most 12%. The crystal also lies at most 5 kJ for each mole of atoms above its rivals, or, if the compound without additives already lies above its own rivals, at most 5 kJ more than that.", "volume_cubic_angstrom_per_atom": 11.991, "density_g_per_cm3": 8.077, "structure_before_relaxing": {"cell_angstrom": [[5.3534, -3.3428, 0.0], [5.3534, 3.3428, 0.0], [-2.6296, 0.0, 8.03]], "symbols": ["Al", "Al", "Al", "Au", "Ni", "Ni", "Ni", "Ni", "Al", "Al", "Al", "Au", "Ni", "Ni", "Ni", "Ni", "Al", "Al", "Al", "Ni", "Ni", "Ni", "Ni", "Ni"], "fractional_positions": [[0.16667, 0.16667, 0.66667], [0.09305, 0.09305, 0.31391], [0.90695, 0.90695, 0.68609], [0.66667, 0.66667, 0.66667], [0.83333, 0.33333, 0.83333], [0.0, 0.5, 0.5], [0.77633, 0.22367, 0.5], [0.22367, 0.77633, 0.5], [0.83333, 0.83333, 0.33333], [0.75971, 0.75971, 0.98058], [0.57362, 0.57362, 0.35276], [0.33333, 0.33333, 0.33333], [0.5, 0.0, 0.5], [0.66667, 0.16667, 0.16667], [0.443, 0.89034, 0.16667], [0.89034, 0.443, 0.16667], [0.5, 0.5, 0.0], [0.42638, 0.42638, 0.64724], [0.24029, 0.24029, 0.01942], [0.0, 0.0, 0.0], [0.16667, 0.66667, 0.16667], [0.33333, 0.83333, 0.83333], [0.10966, 0.557, 0.83333], [0.557, 0.10966, 0.83333]]}, "structure_after_relaxing": {"cell_angstrom": [[5.4306, -3.2508, -0.0127], [5.4306, 3.2508, -0.0127], [-2.6867, -0.0, 8.157]], "symbols": ["Al", "Al", "Al", "Au", "Ni", "Ni", "Ni", "Ni", "Al", "Al", "Al", "Au", "Ni", "Ni", "Ni", "Ni", "Al", "Al", "Al", "Ni", "Ni", "Ni", "Ni", "Ni"], "fractional_positions": [[0.16843, 0.16843, 0.66883], [0.08773, 0.08773, 0.31499], [0.91227, 0.91227, 0.68501], [0.66362, 0.66362, 0.66882], [0.84175, 0.32101, 0.83915], [0.0, 0.5, 0.5], [0.78822, 0.21178, 0.5], [0.21178, 0.78822, 0.5], [0.83157, 0.83157, 0.33117], [0.75899, 0.75899, 0.98855], [0.5781, 0.5781, 0.3415], [0.33638, 0.33638, 0.33118], [0.5, 0.0, 0.5], [0.67899, 0.15825, 0.16085], [0.44253, 0.88443, 0.16249], [0.88443, 0.44253, 0.16249], [0.5, 0.5, 0.0], [0.4219, 0.4219, 0.6585], [0.24101, 0.24101, 0.01145], [0.0, 0.0, 0.0], [0.15825, 0.67899, 0.16085], [0.32101, 0.84175, 0.83915], [0.11557, 0.55747, 0.83751], [0.55747, 0.11557, 0.83751]]}, "additives_sites": "One ordered arrangement, the lowest that the learned potential PET-MAD found on relaxing candidates. It also gave the starting volume.", "unused_percentage": "Where the design's additive is \"none\", nothing is added, and the percentage beside it has no effect.", "run_times": ["search of arrangements with the learned potential PET-MAD (24 atoms): 57 s on 16 vCPUs (AMD EPYC).", "r²SCAN relaxation of the cell, 2 runs (24 atoms): 464 to 496 s each on 16 vCPUs (AMD EPYC, Intel Xeon).", "r²SCAN bands in the DFT code (24 atoms): 89 s on 16 vCPUs (Intel Xeon)."]}